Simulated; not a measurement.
{"series": "Capture at the levels of Al_Ga–Li_Ga in β-Ga₂O₃", "what_changes": "the charge", "about": "These values are gathered from the members' own records, and the series may have further members that aren't given here. A pair of members is compared in the methods that have both. The methods disagree on it if two put it in opposite orders, each by more than any stated margin, and it's otherwise too close to tell if one is within that margin. Signs are counted likewise. A percentage is null where the mean size is within the margin. Agreement between methods doesn't show that they're right.", "quantities": [{"quantity": "the level above the valence band, in eV", "methods_and_checks": ["DFT, in supercells of 120 to 224 sites, with the screened hybrid HSE06, r²SCAN with 1/ε∞ of exact exchange (DD-r²SCAN), the middle-range hybrid HISS and plain r²SCAN. Each has its own band edges and its own curves, along the line between the two charges' minima. A small v is a vacancy. HSE06's levels passed their lab check, missing 55 measured ones, mostly in Si, Ge and GaN, by 0.13 eV on average (10% of the gap), while HISS's and r²SCAN's failed it. HSE06's differences within a host missed by 0.14 eV, nearly their own mean size, its only three in oxides were about 0.4 eV too shallow, and no gate oxide or silicon nitride was checked."], "members": [{"member": "(+1/0)", "note": "It lies on site 1 of Ga's 2 kinds (4 O at a mean 1.84 Å in the crystal) and site 2 of Ga's 2 kinds (6 O at a mean 2.00 Å in the crystal). Its own record has further notes.", "HSE06": 1.09, "DD-r²SCAN": 1.88, "HISS": 1.7, "r²SCAN": 0.33}, {"member": "(0/-1)", "note": "It lies on site 1 of Ga's 2 kinds (4 O at a mean 1.84 Å in the crystal) and site 2 of Ga's 2 kinds (6 O at a mean 2.00 Å in the crystal). Its own record has further notes.", "HSE06": 1.39, "DD-r²SCAN": 2.18, "HISS": 1.99, "r²SCAN": 0.64}], "agreement": {"margin": 0.03, "all methods": {"on_each_member's_sign": {"agree": 2, "disagree": 0}, "on_each_pair's_order": {"disagree": 0}}, "DD-r²SCAN against HSE06": {"on_each_member's_sign": {"agree": 2, "disagree": 0}, "on_each_pair's_order": {"disagree": 0}, "mean_absolute_difference_as_percent_of_the_mean_size": 63.7, "mean_absolute_difference_in_changes_between_members_as_percent_of_their_mean_size": 0.0}, "HISS against HSE06": {"on_each_member's_sign": {"agree": 2, "disagree": 0}, "on_each_pair's_order": {"disagree": 0}, "mean_difference": 0.605, "mean_absolute_difference_as_percent_of_the_mean_size": 48.8, "mean_absolute_difference_in_changes_between_members_as_percent_of_their_mean_size": 3.3}, "r²SCAN against HSE06": {"on_each_member's_sign": {"agree": 2, "disagree": 0}, "on_each_pair's_order": {"disagree": 0}, "mean_difference": -0.755, "mean_absolute_difference_as_percent_of_the_mean_size": 60.9, "mean_absolute_difference_in_changes_between_members_as_percent_of_their_mean_size": 3.3}}}, {"quantity": "the mean of the two charges' relaxation energies, in eV", "methods_and_checks": ["DFT, in supercells of 120 to 224 sites, with the screened hybrid HSE06, r²SCAN with 1/ε∞ of exact exchange (DD-r²SCAN), the middle-range hybrid HISS and plain r²SCAN. Each has its own band edges and its own curves, along the line between the two charges' minima. A small v is a vacancy. These missed their lab check: 20 in HSE06, mostly in GaN, were too large by 0.17 eV on average (53% of their mean), as an offset and not a factor, though changes within a host were good to 28%."], "members": [{"member": "(+1/0)", "note": "It lies on site 1 of Ga's 2 kinds (4 O at a mean 1.84 Å in the crystal) and site 2 of Ga's 2 kinds (6 O at a mean 2.00 Å in the crystal). Its own record has further notes. r²SCAN's rests on an extended curve.", "HSE06": 1.1, "DD-r²SCAN": 1.35, "HISS": 1.43, "r²SCAN": 0.66}, {"member": "(0/-1)", "note": "It lies on site 1 of Ga's 2 kinds (4 O at a mean 1.84 Å in the crystal) and site 2 of Ga's 2 kinds (6 O at a mean 2.00 Å in the crystal). Its own record has further notes.", "HSE06": 1.14, "DD-r²SCAN": 1.37, "HISS": 1.44, "r²SCAN": 0.7}], "agreement": {"margin": 0.03, "all methods": {"on_each_member's_sign": {"agree": 2, "disagree": 0}, "on_each_pair's_order": {"agree": 0, "disagree": 0}}, "DD-r²SCAN against HSE06": {"on_each_member's_sign": {"agree": 2, "disagree": 0}, "on_each_pair's_order": {"agree": 0, "disagree": 0}, "mean_difference": 0.24, "mean_absolute_difference_as_percent_of_the_mean_size": 21.4, "mean_absolute_difference_in_changes_between_members_as_percent_of_their_mean_size": 50.0}, "HISS against HSE06": {"on_each_member's_sign": {"agree": 2, "disagree": 0}, "on_each_pair's_order": {"agree": 0, "disagree": 0}, "mean_difference": 0.315, "mean_absolute_difference_as_percent_of_the_mean_size": 28.1, "mean_absolute_difference_in_changes_between_members_as_percent_of_their_mean_size": 75.0}, "r²SCAN against HSE06": {"on_each_member's_sign": {"agree": 2, "disagree": 0}, "on_each_pair's_order": {"disagree": 0}, "mean_difference": -0.44, "mean_absolute_difference_as_percent_of_the_mean_size": 39.3, "mean_absolute_difference_in_changes_between_members_as_percent_of_their_mean_size": 0.0}}}, {"quantity": "the classical barrier to capturing an electron, in eV, where the level is in the gap and the curves give one under 2.5", "methods_and_checks": ["DFT, in supercells of 120 to 224 sites, with the screened hybrid HSE06, r²SCAN with 1/ε∞ of exact exchange (DD-r²SCAN), the middle-range hybrid HISS and plain r²SCAN. Each has its own band edges and its own curves, along the line between the two charges' minima. A small v is a vacancy. These missed their lab check: half of 16 in HSE06 were 0.12 to 2.3 eV where the measured activation energy is under 0.09, so a high one doesn't show that the real capture is slow."], "members": [{"member": "(+1/0)", "note": "It lies on site 1 of Ga's 2 kinds (4 O at a mean 1.84 Å in the crystal) and site 2 of Ga's 2 kinds (6 O at a mean 2.00 Å in the crystal). Its own record has further notes. HSE06's is not found, as the level stops moving. DD-r²SCAN's and HISS's rest on an extended curve. In HSE06 the carrier moves to other atoms on the way to the conduction band, and the curves follow it."}, {"member": "(0/-1)", "note": "It lies on site 1 of Ga's 2 kinds (4 O at a mean 1.84 Å in the crystal) and site 2 of Ga's 2 kinds (6 O at a mean 2.00 Å in the crystal). Its own record has further notes. HSE06's, DD-r²SCAN's, HISS's and r²SCAN's rest on an extended curve."}]}, {"quantity": "the classical barrier to capturing a hole, in eV, where the level is in the gap and the curves give one under 2.5", "methods_and_checks": ["DFT, in supercells of 120 to 224 sites, with the screened hybrid HSE06, r²SCAN with 1/ε∞ of exact exchange (DD-r²SCAN), the middle-range hybrid HISS and plain r²SCAN. Each has its own band edges and its own curves, along the line between the two charges' minima. A small v is a vacancy. These missed their lab check: half of 16 in HSE06 were 0.12 to 2.3 eV where the measured activation energy is under 0.09, so a high one doesn't show that the real capture is slow."], "members": [{"member": "(+1/0)", "note": "It lies on site 1 of Ga's 2 kinds (4 O at a mean 1.84 Å in the crystal) and site 2 of Ga's 2 kinds (6 O at a mean 2.00 Å in the crystal). Its own record has further notes. DD-r²SCAN's and r²SCAN's rest on an extended curve.", "HSE06": 0.0, "DD-r²SCAN": 0.08, "HISS": 0.02, "r²SCAN": 0.04}, {"member": "(0/-1)", "note": "It lies on site 1 of Ga's 2 kinds (4 O at a mean 1.84 Å in the crystal) and site 2 of Ga's 2 kinds (6 O at a mean 2.00 Å in the crystal). Its own record has further notes. HSE06's, DD-r²SCAN's, HISS's and r²SCAN's rest on an extended curve.", "HSE06": 0.07, "HISS": 0.09, "r²SCAN": 0.0}]}]}